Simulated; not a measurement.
{"formula": "Sr(N3)Cl", "space_group": "P2_1/m", "property": "relaxed structure and formation energy", "method": {"name": "r²SCAN", "program": "dft", "known_error": "On compounds other than oxides and halides in our tests, it missed measured formation enthalpies by 0.06 eV per atom and volumes by 1.6% on average. Its competing phases and elements may have used any of our builds. Put on one zero, their energies agreed within 0.13 meV per atom in nine of ten, but about one magnetic run in fifty ended in another state."}, "notes": ["A learned potential took the relaxation's first steps, and DFT finished it. No distortion of lower symmetry was looked for, except any that an order of spins or orbitals brings, so the crystal may be unstable against one.", "The hull is built from a list of measured and predicted phases of these elements, in the same method. Most of those were relaxed by a learned potential and then loosely by DFT, which in a few left the potential's cell as it was.", "A label such as N1 counts that element's sites, in the structure's order.", "The formation energy is relative to fcc Sr (ferromagnetic in r²SCAN, unlike the real metal; the moments lower that metal by about 8 meV per Sr atom), N₂ molecules and Cl₂ molecules.", "Our list of phases has no other structure of this formula, so none was compared.", "r²SCAN makes azides too stable beside N₂. In our tests without dispersion, 11 metal azides all came out below their measured formation enthalpies (Gray and Waddington, 1956, Proc. R. Soc. Lond. A 235, 106), by 0.5 to 1.1 eV for each N₃ group. So an azide can seem stable though the real one would release energy by giving off N₂.", "The gap in r²SCAN is typically 20 to 30% too narrow, by our tests."], "values": {"formation_energy_eV_per_atom": -1.03, "energy_above_hull_meV_per_atom": 28, "cohesive_energy_eV_per_atom": 4.52, "band_gap_eV": 4.71, "gap_is_direct": false, "least_direct_gap_eV": 4.9, "density_g_per_cm3": 3.23, "volume_Å3_per_atom": 16.99, "magnetic_order": "none", "dimensions_of_bonding": 3, "is_polar": false, "nearest_neighbours_Å": {"N–N": 1.16, "Sr–N": 2.78, "Sr–Cl": 3.01}, "neighbours": {"Sr": "5 N (2 at 2.78, 2 at 2.81 and 1 at 2.86 Å) and 4 Cl (3 at 3.01 and 1 at 3.05 Å) [1 more N at 3.29 Å]", "N1": "1 N at 1.18 Å and 3 Sr (2 at 2.81 and 1 at 2.86 Å)", "N2": "2 N at 1.16 and 1.18 Å (179° apart)", "N3": "1 N at 1.16 Å and 2 Sr at 2.78 Å", "Cl": "4 Sr (3 at 3.01 and 1 at 3.05 Å)"}, "lowest_mixture_of_other_formulas": [{"formula": "N2", "space_group": "Pa-3", "share_of_atoms": 0.4, "formation_energy_eV_per_atom": -0.016, "structure_is_from": "the Materials Project"}, {"formula": "SrCl2", "space_group": "Fm-3m", "share_of_atoms": 0.3, "formation_energy_eV_per_atom": -2.853, "structure_is_from": "the Materials Project"}, {"formula": "SrN2", "space_group": "I4/mmm", "share_of_atoms": 0.3, "formation_energy_eV_per_atom": -0.654, "structure_is_from": "the Materials Project"}], "energy_above_that_mixture_meV_per_atom": 28}, "structure": {"cell": {"a": 5.411, "b": 4.236, "c": 7.556, "beta": 101.09}, "sites": [["Sr", "2e", 0.1841, 0.25, 0.2643], ["N", "2e", 0.1305, 0.25, 0.8808], ["N", "2e", 0.3436, 0.25, 0.8658], ["N", "2e", 0.5543, 0.25, 0.8527], ["Cl", "2e", 0.7385, 0.25, 0.4481]], "relaxed_in": "r²SCAN", "before_relaxation": {"source": "a calculated one, made by putting other elements into a structure from the Materials Project or the Crystallography Open Database and relaxing it with the learned potential PET-OMat", "space_group": "P2_1/m", "cell": {"a": 5.471, "b": 4.289, "c": 7.645, "beta": 101.6}, "sites": [["Sr", "2e", 0.1839, 0.25, 0.266], ["N", "2e", 0.1321, 0.25, 0.8819], ["N", "2e", 0.3433, 0.25, 0.8636], ["N", "2e", 0.5531, 0.25, 0.8487], ["Cl", "2e", 0.7402, 0.25, 0.4513]]}}, "notes_on_the_results": {"notes": ["Through its 5 N and 4 Cl, Sr shares faces with 2 Sr, edges with 6 Sr, and corners with 2 Sr.", "The relaxed crystal is itself among the listed phases, one built by analogy with a form of BaN₃Cl.", "No moments survive from a start with parallel spins.", "The band gap is indirect, from the zone-boundary point k = (0.5, 0, 0) to the zone-boundary point k = (0, 0, 0.5). The least direct gap lies at a point near k = (0.07, 0, −0.41). Here k is in the reciprocal axes of the conventional cell."]}, "run_times": {"relaxation_and_ground_state": ["r²SCAN single point, 2 runs (10 atoms): 5 s (60 k-points, spin-polarised) and 17 s (240 k-points) on 4 vCPUs.", "r²SCAN relaxation (10 atoms, 60 k-points, 7 steps): 12 s on 4 vCPUs (Intel Xeon Platinum 8488C).", "r²SCAN single point with band energies (10 atoms, 60 k-points, bands at 120 k-points): 6 s on 16 vCPUs (Intel Xeon).", "r²SCAN single point with band energies, 2 runs (10 atoms, 60 k-points): 5 s (bands at 33 k-points) and 8 s (bands at 37 k-points) on 4 vCPUs.", "Together these used 4.7 vCPU-minutes."]}}